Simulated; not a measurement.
{"formula": "CsCu2H3", "space_group": "Cmcm", "property": "orbital make-up of the electronic states", "method": {"name": "r²SCAN, with Löwdin's projections of the states", "program": "our DFT code", "known_error": "In our tests on 61 crystals, our DFT code and VASP agreed within 0.05 eV on a centre and 1 point on a share nine times in ten, but another choice of orbitals often changes a share by 10 to 60% of itself, and typically moves a centre by 0.1 eV, or by 0.3 for an early metal's d and 0.7 for a metal's p."}, "notes": ["Our DFT code projects the states on free atoms' orbitals, made orthogonal by Löwdin's method, and our own script averages over energy, so counts and shares are approximate.", "A shell's centre is the mean energy of the middle 80% of its filled states, over all its element's atoms, and its marks are the means around their 10% and 90% points. Its count includes its share of the bonds, so a formally empty shell has one too.", "Energies are from the valence-band top, and states are counted down to −12 eV, or −17 for Cs 5p. A shell may have gaps between its marks, so its centre is a mean and needn't be a level. Weight in a distant band can pull a mark far out, and the centre too.", "The shares of the highest filled and the lowest empty state are means over any states that are degenerate with them. Those within 0.3 eV can differ, since a flatter band nearby can outweigh that state.", "The empty d shell of Cs isn't projected on, so the other atoms' shares take in part of that weight.", "These states are calculated without spin–orbit coupling, which would split Cs 5p.", "The remaining notes are on the crystal's structure and ground state.", "The gap in r²SCAN is typically 20 to 30% too narrow, by our tests."], "caution": "Some of these results are doubtful; see the notes after them.", "structure": {"cell": {"a": 8.172, "b": 10.812, "c": 4.704}, "sites": [["Cs", "4c", 0, 0.1861, 0.25], ["Cu", "8e", 0.3496, 0, 0], ["H", "4c", 0, 0.5672, 0.25], ["H", "8g", 0.2434, 0.9255, 0.25]], "relaxed_in": "r²SCAN", "starting_structure": "a calculated one, made by putting other elements into a structure from the Materials Project or the Crystallography Open Database and relaxing it with the learned potential PET-OMat"}, "values": {"filled_shells": {"Cs 5p": {"electrons_per_atom": 6.0, "centre_eV": -9.2, "lower_mark_eV": -9.5, "upper_mark_eV": -8.8}, "Cu 3d": {"electrons_per_atom": 9.8, "centre_eV": -2.23, "lower_mark_eV": -4.1, "upper_mark_eV": -1.2}, "H 1s": {"electrons_per_atom": 1.4, "centre_eV": -4.5, "lower_mark_eV": -7.4, "upper_mark_eV": -0.6}}, "shares_within_0.3_eV_of_the_valence_band_top_percent": {"Cu 3d": 49, "H 1s": 40, "the rest": 11}, "shares_within_0.3_eV_of_the_conduction_band_bottom_percent": {"H 1s": 5, "Cu 3d": 3, "the rest": 92}, "shares_of_the_highest_filled_state_percent": {"Cu 3d": 48, "H 1s": 45, "the rest": 8}, "shares_of_the_lowest_empty_state_percent": {"Cu 3d": 2, "H 1s": 2, "the rest": 95}}, "ground_state": {"method": "r²SCAN", "program": "our DFT code", "energy_above_hull_meV_per_atom": 33, "magnetic_order": "none"}, "notes_on_the_results": {"notes": ["The highest energy at which Cs 5p holds most of the states is −8.96 eV, and the next band begins 0.50 eV above that.", "The rest of the states lies in shells that aren't named, such as most elements' outer s, or in no orbital, as between the atoms. At the conduction-band bottom it is so large that the named shells are a poor description. Most metals' empty p shells aren't projected on, so their neighbours' counts and shares take in part of that weight."]}, "run_times": {"this_property": ["Our DFT code, r²SCAN single point with density of states (12 atoms, 96 k-points, 972-point k-mesh for the density of states): 22 s on 16 vCPUs (AMD EPYC)."]}}